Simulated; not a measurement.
{"formula": "Ba3Pt7B2", "space_group": "R-3m", "property": "optical response and colour of a metal", "method": {"name": "r²SCAN", "program": "dft", "known_error": "In our tests on 21 metals, its reflectance near 633 nm missed the measured one by 4 percentage points in the median, but by 19 to 28 in copper, TiN and AuAl₂, and in an earlier test by 38 in VN."}, "notes": ["The spectrum is that of independent particles, without local fields or spin–orbit coupling. The free electrons' damping isn't calculated, but taken as 0.1 eV. The transitions between bands are smeared by 0.1 eV, and their lifetimes, which would smooth peaks and dips, are left out.", "A reflectance is a flat surface's at normal incidence, and the colour is that of its mirror reflection in daylight. They and ε are means over polarisations. The film is free-standing and has that mean ε, and the sunlight is AM1.5G. The sphere is far smaller than the wavelength, and a value for a range is a mean over photon energy.", "The lowest plasmon is taken as the first energy at which ε₁ rises through zero with an ε₂ under 2, or under 5 if that zero is sharp. The strongest peak of energy loss can lie far higher. Over 8 eV ε₁ often grazes zero, so the plasmon can be many eV wide, and another zero could have counted. Its energy hasn't been tested against measurement."], "structure": {"cell": {"a": 5.702, "c": 23.686}, "sites": [["Ba", "3a", 0, 0, 0], ["Ba", "6c", 0, 0, 0.1437], ["Pt", "3b", 0, 0, 0.5], ["Pt", "18h", 0.1643, 0.8357, 0.3963], ["B", "6c", 0, 0, 0.3296]], "relaxed_in": "r²SCAN", "starting_structure": "a calculated one, made by putting other elements into a structure from the Materials Project or the Crystallography Open Database and relaxing it with the learned potential PET-OMat"}, "values": {"unscreened_plasma_energy_of_free_electrons_eV": 2.96, "least_unscreened_plasma_energy_over_polarisations_eV": 2.34, "polarisation_of_plasmon_and_onset": "along c", "lowest_plasmon_eV": 12.04, "interband_onset_eV": null, "reflectance_percent": {"450 nm": 46, "550 nm": 46, "633 nm": 52, "650 nm": 54}, "permittivity_at_633_nm": {"ε1": -0.83, "ε2": 16}, "interband_ε2": {"0.5 eV": 45, "0.75 eV": 40, "1 eV": 51, "1.25 eV": 29, "1.5 eV": 19, "2 eV": 15, "3 eV": 11, "5 eV": 7.0}, "plasmonic_quality_−ε1/ε2_at_633_nm": 0.05, "colour_CIELAB": {"L*": 74, "a*": 3, "b*": 2, "C*": 3}, "sunlight_absorbed_by_an_opaque_piece_percent": 45, "daylight_through_a_10_nm_film_percent": 31, "width_of_hyperbolic_range_eV": 0.0, "absorption_of_a_small_sphere_in_water_um2_per_um3": {"400 to 700 nm": 18, "700 to 1350 nm": 5.5}, "mean_interband_ε2_from_800_to_2500_nm": 36}, "ground_state": {"method": "r²SCAN", "program": "dft", "energy_above_hull_meV_per_atom": 0, "magnetic_order": "none"}, "notes_on_the_results": {"notes": ["The free electrons' plasma energy is 2.96 eV (2.3 across c and 3.9 along c). The plasmon is given for light polarised along c, where the crystal conducts best. That polarisation's ε₁ first rises through zero at 2.12 eV, but with an ε₂ of 11 that is too damped to count as a plasmon. The lowest zero that is sharp, or has little loss, is the plasmon at 12.04 eV.", "Up to 8 eV, the mean ε₂ of the transitions between bands has a local peak of 50 at 1.0 eV. For light polarised along c, the ε₂ of the transitions between bands is already over 1 at 0.3 eV, the lowest energy that is looked at, so no onset is given. A clear window, in which it stays under 1 just above the plasmon, is looked for only where the plasmon lies under 5 eV.", "At 633 nm, by axis, ε is 0.97 + 18i across c and −4.4 + 11i along c. Depending on the polarisation, it reflects 52% across c and 54% along c, a contrast of 2 points.", "The absorption of a small sphere of it in water has no strong, clear peak between 0.5 and 5 eV, but rises to 59 μm² per μm³ by 5 eV. The sphere's plasmon needs ε₁ near −3.5 and a small ε₂.", "From 3.58 eV to 5.23 eV, ε₁ is negative for one polarisation and positive for another, and that is the widest of several such stretches. But to count as hyperbolic it has to be larger in size than ε₂ in both, and no such range is 0.05 eV wide. Within that stretch it comes nearest at 4.16 eV, where ε is 1.9 + 9.3i across c and −1.9 + 9.1i along c."]}, "run_times": {"this_property": ["r²SCAN single point with independent-particle optics (12 atoms, 320 k-points, 197 bands, k·p interpolation between the k-points): 2.4 min on 4 vCPUs (AMD EPYC)."]}}